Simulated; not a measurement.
{"formula": "Ta2Ni3Pd4", "space_group": "C2/m", "property": "relaxed structure and formation energy", "method": {"name": "r²SCAN", "program": "dft", "known_error": "On alloys and other crystals with few anions or none in our tests, it missed measured formation enthalpies by 0.05 eV per atom and volumes by 1.5% on average. Its competing phases and elements may have used any of our builds. Put on one zero, their energies agreed within 0.13 meV per atom in nine of ten, but about one magnetic run in fifty ended in another state."}, "notes": ["A learned potential took the relaxation's first steps, and DFT finished it. No distortion of lower symmetry was looked for, except any that an order of spins or orbitals brings, so the crystal may be unstable against one.", "The values with spin–orbit coupling rest on a further run, with no atom moved. All the others leave it out.", "The hull is built from a list of measured and predicted phases of these elements, in the same method. Most of those were relaxed by a learned potential and then loosely by DFT, which in a few left the potential's cell as it was.", "In our tests the cohesive energies of 22 transition metals missed by 0.4 eV per atom on average, and a compound carries its elements' errors in proportion.", "The states at the Fermi level are averaged over about 0.1 eV.", "A label such as Ni1 counts that element's sites, in the structure's order.", "The formation energy is relative to bcc Ta, ferromagnetic fcc Ni and fcc Pd (ferromagnetic in r²SCAN, unlike the real metal; the moments lower that metal by about 10 meV per Pd atom).", "Our list of phases has no other structure of this formula, so none was compared."], "values": {"formation_energy_eV_per_atom": -0.325, "energy_above_hull_meV_per_atom": 77, "cohesive_energy_eV_per_atom": 5.47, "band_gap_eV": 0.0, "states_at_fermi_level_per_eV_per_atom": 0.55, "unenhanced_sommerfeld_coefficient_mJ_per_K2_per_mol_of_atoms": 1.3, "density_g_per_cm3": 12.86, "volume_Å3_per_atom": 13.83, "magnetic_order": "none", "formation_energy_with_spin_orbit_eV_per_atom": -0.327, "band_gap_with_spin_orbit_eV": 0.0, "states_at_fermi_level_with_spin_orbit_per_eV_per_atom": 0.56, "dimensions_of_bonding": 3, "is_polar": false, "nearest_neighbours_Å": {"Ta–Ni": 2.59, "Ni–Pd": 2.61, "Pd–Pd": 2.67}, "neighbours": {"Ta": "5 Ni (3 at 2.59 and 2 at 2.72 Å) and 7 Pd (2 at 2.67, 3 at 2.75 and 2 at 2.76 Å) [cuboctahedron]", "Ni1": "8 Pd (2 at 2.69, 4 at 2.70 and 2 at 2.76 Å) and 4 Ta at 2.72 Å [cuboctahedron]", "Ni2": "3 Ta at 2.59 Å, 6 Pd at 2.61 to 2.78 Å and 3 Ni (2 at 2.67 and 1 at 2.78 Å) [cuboctahedron]", "Pd1": "6 Ni at 2.61 to 2.78 Å, 3 Pd (1 at 2.67 and 2 at 2.69 Å) and 3 Ta (2 at 2.67 and 1 at 2.76 Å) [cuboctahedron]", "Pd2": "4 Pd (2 at 2.67 and 2 at 2.69 Å), 4 Ni (2 at 2.70, 1 at 2.72 and 1 at 2.76 Å) and 4 Ta (3 at 2.75 and 1 at 2.76 Å) [cuboctahedron]"}, "shortest_distances_of_other_pairs_Å": {"Ta–Ta": 3.77}, "lowest_mixture_of_other_formulas": [{"formula": "TaPd3", "space_group": "I4/mmm", "share_of_atoms": 0.518, "formation_energy_eV_per_atom": -0.481, "structure_is_from": "the Materials Project"}, {"formula": "TaNi4Pd", "space_group": "F-43m", "share_of_atoms": 0.333, "formation_energy_eV_per_atom": -0.306, "structure_is_from": "Alexandria"}, {"formula": "TaNi3", "space_group": "I4/mmm", "share_of_atoms": 0.148, "formation_energy_eV_per_atom": -0.341, "structure_is_from": "the Materials Project"}], "energy_above_that_mixture_meV_per_atom": 77}, "structure": {"cell": {"a": 8.752, "b": 3.769, "c": 8.054, "beta": 110.45}, "sites": [["Ta", "4i", 0.327, 0, 0.7663], ["Ni", "2a", 0, 0, 0], ["Ni", "4i", 0.3305, 0, 0.4462], ["Pd", "4i", 0.0093, 0, 0.3379], ["Pd", "4i", 0.3365, 0, 0.1109]], "relaxed_in": "r²SCAN", "before_relaxation": {"source": "a calculated one from the Alexandria database", "space_group": "C2/m", "cell": {"a": 8.816, "b": 3.817, "c": 8.134, "beta": 110.28}, "sites": [["Ta", "4i", 0.3272, 0, 0.7665], ["Ni", "2a", 0, 0, 0], ["Ni", "4i", 0.3305, 0, 0.446], ["Pd", "4i", 0.0091, 0, 0.3375], ["Pd", "4i", 0.3365, 0, 0.1109]]}}, "notes_on_the_results": {"notes": ["No lower state came from starting with parallel or opposed spins."]}, "run_times": {"relaxation_and_ground_state": ["The learned potential PET-OMat, first guess at the structure, which DFT may not use (9 atoms): 11 s on 4 vCPUs (AMD EPYC).", "r²SCAN single point, 7 runs (9 atoms): from 7 s (240 k-points, light settings) to 68 s (240 k-points, spin-polarised, light settings) on 4 vCPUs, summing to 3.0 min.", "r²SCAN single point, 5 runs: from 13 s (9 atoms, 675 k-points) to 50 s (18 atoms, 150 k-points, spin-polarised, light settings) on 16 vCPUs (Intel Xeon), summing to 2.8 min.", "r²SCAN relaxation (9 atoms, 320 k-points, 8 steps): 29 s on 16 vCPUs (Intel Xeon).", "r²SCAN single point with band energies (9 atoms, 384 k-points, bands at 482 k-points): 26 s on 16 vCPUs (Intel Xeon).", "r²SCAN single point with density of states (9 atoms, 144 k-points, 1,152-point k-mesh for the density of states): 24 s on 16 vCPUs (Intel Xeon).", "r²SCAN+SOC single point with density of states (9 atoms, 144 k-points, 1,152-point k-mesh for the density of states): 43 s on 16 vCPUs (Intel Xeon).", "Together these used 89 vCPU-minutes."]}}